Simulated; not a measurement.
{"formula": "Rb2NaYbBr6", "space_group": "Fm-3m", "property": "a calculation that gave no result", "of": {"calculation": "an absorption spectrum", "settings": {"gap": "HSE06", "wavelength": 589, "thickness": 500}}, "method": {"name": "an absorption spectrum, for the crystal as relaxed in r²SCAN+rVV10", "program": "dft"}, "notes": ["The remaining notes are on the crystal's structure and ground state.", "r²SCAN binds trivalent Yb too weakly, by about 0.6 eV for each Yb atom beyond its usual error, and divalent YbCl₂ by 0.4, in our tests against measurement. It also puts Yb's filled 4f levels too high, which narrows the gap of a compound of divalent Yb or closes it.", "Beside the open 4f shell of trivalent Ce, Eu or Yb, the gap in r²SCAN+rVV10 usually opens at the 4f levels, and was 4 to 8 times too narrow in our tests on five oxides.", "r²SCAN+rVV10 can choose the wrong magnetic order, or give one to a crystal that really has none."], "caution": "The crystal's structure or ground state is in some doubt; see the notes after the results.", "structure": {"cell": {"a": 11.064}, "sites": [["Rb", "8c", 0.25, 0.25, 0.25], ["Na", "4a", 0, 0, 0], ["Yb", "4b", 0.5, 0.5, 0.5], ["Br", "24e", 0.2537, 0, 0]], "relaxed_in": "r²SCAN+rVV10", "starting_structure": "a guess, made by putting other elements into another crystal's structure, and relaxing or resizing it with learned potentials"}, "ground_state": {"method": "r²SCAN+rVV10", "program": "dft", "energy_above_hull_meV_per_atom": 14, "magnetic_order": "antiferromagnetic"}, "notes_on_the_results": {"notes": ["It stopped with an error.", "The remaining notes are on the crystal's structure and ground state.", "A distortion to a lower symmetry strains the crystal by up to 1.1% and shifts atoms by up to 0.01 Å, which is averaged out in the structure that is given."]}, "run_times": {"this_calculation": ["r²SCAN+rVV10 single point with independent-particle optics, stopped by an error, 3 runs (20 atoms, 64 k-points, 126 empty bands, spin-polarised): 61 s to 3.4 min each on 16 vCPUs (Intel Xeon), summing to 5.5 min.", "r²SCAN+rVV10 single point with independent-particle optics (20 atoms, 64 k-points, 1 k-point for the optics, 37 empty bands, spin-polarised): 33 s on 16 vCPUs (AMD EPYC).", "Together these used 97 vCPU-minutes."]}}